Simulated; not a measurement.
{"formula": "P2Se5", "space_group": "P2_1/c", "property": "relaxed structure and ground state", "method": {"name": "vdW-DF2", "program": "VASP 6.6.1", "in_general": "The crystal is relaxed with density functional theory in VASP, a plane-wave PAW code, using vdW-DF2, a nonlocal van der Waals functional, with spin. DFT starts from a learned potential's guess (PET-MAD or PET-OMat) where that lies near the starting structure, and from the starting structure too where the guess goes far. A few collinear magnetic orders are tried wherever a moment survives, and the relaxation keeps the starting symmetry unless such an order lowers it. All this is at 0 K, for perfectly ordered crystals, without zero-point energy, spin–orbit coupling or a Hubbard U. VASP gives the energies, forces and stresses, and our own optimiser moves the atoms and the cell, with the stress corrected for the finite cutoff."}, "values": {"volume_Å3_per_atom": 30.81, "density_g_per_cm3": 3.52, "formation_energy_eV_per_atom": 0.007, "band_gap_eV": 0.98, "least_direct_gap_eV": 0.98, "magnetic_order": "none"}, "structure": {"cell": {"a": 7.248, "b": 21.291, "c": 6.121, "beta": 114.02}, "sites": [["P", "4e", 0.2225, 0.0465, 0.2983], ["P", "4e", 0.2329, 0.1668, 0.6998], ["Se", "4e", 0.0516, 0.6924, 0.1483], ["Se", "4e", 0.0633, 0.6052, 0.4301], ["Se", "4e", 0.2315, 0.0565, 0.6832], ["Se", "4e", 0.4884, 0.6908, 0.8856], ["Se", "4e", 0.4913, 0.6035, 0.1648]], "relaxed_in": "vdW-DF2", "starting_structure": "a measured one from the Crystallography Open Database", "before_relaxation": {"space_group": "P2_1/c", "cell": {"a": 6.944, "b": 20.42, "c": 5.836, "beta": 114.15}, "sites": [["P", "4e", 0.2165, 0.0462, 0.2966], ["P", "4e", 0.2263, 0.1668, 0.6957], ["Se", "4e", 0.0584, 0.6918, 0.1571], ["Se", "4e", 0.0705, 0.6048, 0.4359], ["Se", "4e", 0.2267, 0.0569, 0.6822], ["Se", "4e", 0.495, 0.6908, 0.8925], ["Se", "4e", 0.4959, 0.6034, 0.1653]]}}, "measured": ["Measured at 295 K: a = 6.944 Å, b = 20.420 Å, c = 5.836 Å and β = 114.15° (Blachnik et al., Acta Crystallographica C, 1994; COD 2009739). The relaxed volume is 14.3% larger. In the measured cell, the relaxed fractional coordinates put every atom within 0.06 Å of its measured place."], "notes_on_the_results": {"notes": ["Relaxed P₂Se₅: space group P2_1/c, 28 atoms in the primitive cell, 30.81 Å³ per atom, 3.52 g/cm³", "Neighbours: P1 and P2 have 3 Se at 2.33 to 2.35 Å. Se1, Se2, Se4 and Se5 have 1 P at 2.33 to 2.35 Å and 1 Se at 2.51 to 2.52 Å (P–Se–Se 102 to 103°). Se3 has 2 P at 2.34 and 2.35 Å (98° apart).", "The strongest bonds, judged by their lengths, form separate P₂Se₅ groups, and the shortest contact between those is Se–Se at 3.67 Å.", "Formation energy: 0.007 eV per atom, from black P (space group Cmce; measured enthalpies usually start from red P or else from white P, which lies higher) and trigonal Se (space group P3_121).", "Magnetism: no moments survive from a start with parallel spins.", "Band gap (vdW-DF2): 0.98 eV, direct, at a point near k = (0.04, 0, −0.43). Here k is in the reciprocal axes of the conventional cell."]}, "run_times": {"this_calculation": ["VASP, vdW-DF2 single point (28 atoms, 9 k-points, spin-polarised, light settings): 80 s on 32 vCPUs (AMD EPYC).", "The learned potential PET-OMat, finite-difference Hessian to precondition DFT's relaxation, 2 runs (28 atoms): 9 to 13 s each on 4 vCPUs (AMD EPYC).", "VASP, vdW-DF2 relaxation, 2 runs (28 atoms): 5.8 min (24 k-points, 3 steps) and 9.3 min (9 k-points, 9 steps) on 32 vCPUs.", "VASP, vdW-DF2 single point with band energies (28 atoms, 12 k-points, bands at 140 k-points): 8.9 min on 32 vCPUs (AMD EPYC).", "Together these used 14 vCPU-hours."]}}